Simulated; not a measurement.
{"formula": "Y2O2(SO4)", "space_group": "C2/c", "property": "relaxed structure and formation energy", "method": {"name": "r²SCAN", "program": "dft", "known_error": "On oxides and halides in our tests, it missed measured formation enthalpies by 0.07 eV per atom and volumes by 1% on average. Its competing phases and elements may have used one too. Put on one zero, their energies agreed within 0.13 meV per atom in nine of ten, but about one magnetic run in fifty ended in another state."}, "notes": ["A learned potential took the relaxation's first steps, and DFT finished it. No distortion of lower symmetry was looked for, except any that an order of spins or orbitals brings, so the crystal may be unstable against one.", "The hull is built from a list of measured and predicted phases of these elements, in the same method. Most of those were relaxed by a learned potential and then loosely by DFT, which in a few left the potential's cell as it was.", "In our tests the cohesive energies of 22 transition metals missed by 0.4 eV per atom on average, and a compound carries its elements' errors in proportion.", "A label such as O1 counts that element's sites, in the structure's order.", "The gap in r²SCAN is typically 20 to 30% too narrow, by our tests."], "structure": {"cell": {"a": 13.374, "b": 4.154, "c": 8.022, "beta": 108.01}, "sites": [["Y", "8f", 0.1718, 0.0092, 0.0847], ["S", "4e", 0, 0.4443, 0.25], ["O", "8f", 0.0002, 0.2322, 0.3996], ["O", "8f", 0.095, 0.3557, 0.7986], ["O", "8f", 0.2453, 0.4807, 0.623]], "relaxed_in": "r²SCAN", "before_relaxation": {"source": "a calculated one from the Open Quantum Materials Database", "space_group": "C2/c", "cell": {"a": 13.39, "b": 4.127, "c": 7.985, "beta": 107.91}, "sites": [["Y", "8f", 0.1707, 0.0099, 0.0846], ["S", "4e", 0, 0.447, 0.25], ["O", "8f", 0.0009, 0.2335, 0.4013], ["O", "8f", 0.0954, 0.3516, 0.7973], ["O", "8f", 0.2447, 0.481, 0.6224]]}}, "values": {"formation_energy_eV_per_atom": -2.951, "energy_above_hull_meV_per_atom": 0, "cohesive_energy_eV_per_atom": 6.09, "band_gap_eV": 5.87, "gap_is_direct": false, "least_direct_gap_eV": 5.96, "density_g_per_cm3": 4.79, "volume_Å3_per_atom": 11.77, "magnetic_order": "none", "dimensions_of_bonding": 3, "is_polar": false, "nearest_neighbours_Å": {"S–O": 1.47, "Y–O": 2.24}, "neighbours": {"Y": "8 O at 2.24 to 2.72 Å [1 more O at 3.02 Å]", "S": "4 O (2 at 1.47 and 2 at 1.49 Å)", "O1": "1 S at 1.49 Å and 2 Y at 2.52 Å", "O2": "1 S at 1.47 Å and 2 Y at 2.63 and 2.72 Å", "O3": "4 Y at 2.24 to 2.32 Å"}, "shortest_distances_of_other_pairs_Å": {"Y–Y": 3.46}, "lowest_mixture_of_other_formulas": [{"formula": "Y2(SO4)3", "space_group": "Pbcn", "share_of_atoms": 0.63, "formation_energy_eV_per_atom": -2.321, "structure_is_from": "the Materials Project"}, {"formula": "Y2O3", "space_group": "Ia-3", "share_of_atoms": 0.37, "formation_energy_eV_per_atom": -3.871, "structure_is_from": "the Materials Project"}], "energy_above_that_mixture_meV_per_atom": -56}, "notes_on_the_results": {"notes": ["Through its 8 O, Y shares edges with 7 Y, and corners with 2 Y and 4 S. Through its 4 O, S shares corners with 8 Y.", "The formation energy is relative to hcp Y (ferromagnetic in r²SCAN, unlike the real metal; the moments lower that metal by about 40 meV per Y atom), orthorhombic S₈ and O₂ molecules.", "Learned potentials relaxed some other structures of this formula and put them higher, and DFT didn't calculate them. The nearest is in space group I-42m, and is estimated to lie about 60 meV per atom higher.", "The relaxed crystal is itself among the listed phases, one built by analogy with a form of La₂SO₆.", "No moments survive from a start with parallel spins.", "The band gap is indirect, from a point near k = (0.86, 0.24, −0.43) to Γ. The least direct gap lies at Γ. Here k is in the reciprocal axes of the conventional cell."]}, "run_times": {"relaxation_and_ground_state": ["The learned potential PET-MAD, first guess at the structure, which DFT may not use (18 atoms): 13 s on 4 vCPUs (AMD EPYC).", "r²SCAN single point (18 atoms, 60 k-points, spin-polarised): 14 s on 4 vCPUs (AMD EPYC).", "r²SCAN single point (18 atoms, 200 k-points): 7 s on 16 vCPUs (AMD EPYC).", "r²SCAN relaxation (18 atoms, 60 k-points, 6 steps): 9 s on 16 vCPUs (AMD EPYC).", "r²SCAN single point with band energies (18 atoms, 60 k-points, bands at 88 k-points): 7 s on 16 vCPUs (AMD EPYC).", "r²SCAN single point with band energies, 3 runs (18 atoms, 60 k-points): from 13 s (bands at 21 k-points) to 16 s (bands at 30 k-points) on 4 vCPUs (AMD EPYC), summing to 42 s.", "Together these used 11 vCPU-minutes."]}}